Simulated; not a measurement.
{"formula": "Fe2AlB2", "space_group": "Cmmm", "property": "dilute substitutional solute", "of": {"solute": "Nb"}, "method": {"name": "r²SCAN supercell, relaxed in a fixed cell and corrected for its strain", "program": "dft", "known_error": "In pure non-magnetic metals, plain r²SCAN missed 22 measured heats of solution by 0.13 eV on average and up to 0.5, 32 changes of volume by 0.6 Å³ and up to 3.8, with transition metals' the worst, and 18 bindings with a vacancy by 0.07 eV and up to 0.2, and all three heats at saturation were 0.3 to 0.7 eV too high; no compound was checked; no magnet was checked in this functional."}, "notes": ["One atom of Nb took the place of one of Fe or Al or B in a ferromagnetic supercell of 100 atoms that repeats every 10.7 Å, and the atoms were relaxed in the fixed cell. Each of three unlike sites was calculated.", "The remaining notes are on the crystal's structure and ground state.", "r²SCAN puts the magnetic metals Cr, Fe and Co too low in energy beside many of their compounds, so one that has been made can seem unstable, most of all where that element is among its competing phases.", "r²SCAN can give a metal moments that are too large, or that the real one lacks, and can choose the wrong order."], "caution": "Some of these results are doubtful; see the notes after them.", "structure": {"cell": {"a": 2.89, "b": 10.939, "c": 2.864}, "sites": [["Fe", "4i", 0, 0.1472, 0], ["Al", "2c", 0.5, 0, 0.5], ["B", "4j", 0, 0.2943, 0.5]], "relaxed_in": "r²SCAN", "starting_structure": "a measured one from the Crystallography Open Database"}, "values": {"replaces": "Fe", "heat_of_solution_from_its_element_eV": -0.05, "chemical_potential_of_the_replaced_atom_for_that_heat_from_its_element_eV": -0.69, "heat_of_solution_at_saturation_eV": 1.83, "change_of_volume_Å3_per_solute_atom": 7.7, "solute_moment_μB": -0.1}, "ground_state": {"method": "r²SCAN", "program": "dft", "energy_above_hull_meV_per_atom": 5, "magnetic_order": "ferromagnetic"}, "notes_on_the_results": {"notes": ["Its heat of solution on Fe is −0.05 eV, counted from bcc Nb (space group Im-3m), so dissolving it gives off heat. That is for the growth of the host that favours the solute most, with a chemical potential, counted from the element at 0 K, of −0.69 eV for Fe, in equilibrium with solid Al₂₃B₅₀ from the Materials Project and solid Fe₄Al₁₃ from the Materials Project. The heat would be 0.58 eV on Al and 6.76 eV on B, in the growth that favours each. So those differences needn't be site preferences. The Nb prefers the site of Fe to that of Al by 1.06 eV where the host is grown poorest in Fe, the site of Fe to that of Al by 0.14 eV where it is poorest in Al, and the site of Fe to that of Al by 0.20 eV where it is poorest in B. At saturation the heat on Fe is 1.83 eV, with chemical potentials, counted from the elements at 0 K, of −1.39 eV for Nb and −0.20 eV for Fe, in equilibrium with solid Fe₃Al₄ (structure by analogy), solid Nb₅B₁₂ from our own calculations and solid Nb₂B₃ from the Materials Project. That heat depends on how stable solid Fe₃Al₄ and solid Nb₅B₁₂ really are, for which only a predicted structure was used. The higher the heat at saturation, the less dissolves.", "With the Nb on Fe, relaxing moves the nearest atoms: 6 B by 0.06 Å outwards on average. The Nb ends 0.09 Å off the site, and as nearest neighbours has 6 B at 2.23 to 2.27 Å and 4 Al at 2.64 Å. By the cell's stress and the host's bulk modulus, each atom of Nb would swell the crystal by 7.7 Å³, or 85% of a mean atom's volume. For the fixed cell's strain, 0.03 eV has been taken off its energy there. For a large misfit, larger cells changed the heats by up to 0.2 eV in our three tests, and may change them by more. The Nb has a moment of 0.15 μB, against the host's. It changes the crystal's net moment by −2.79 μB.", "On Al the Nb would change the volume by +6.8 Å³, has next to no moment, and has 2 B at 2.32 Å and 8 Fe at 2.61 Å. On B it would change the volume by +18.9 Å³, ends 0.70 Å off the site, has next to no moment, and has 3 B at 2.03 to 2.37 Å and 3 Fe at 2.14 to 2.39 Å.", "No site between the atoms was calculated. Each cell was relaxed again after the Nb had been pushed 0.3 Å off its place, so that no symmetry could hold it. That lowered the cell's energy by 0.75 eV for the lone Nb on B, and the results above are for that form. A lower form may still have been missed. Zero-point motion and the entropy of vibrations are left out.", "The remaining notes are on the crystal's structure and ground state.", "The crystal lies 5 meV per atom above another structure of this formula, one from our own calculations in space group Pbam."]}, "run_times": {"this_property": ["Choice of a supercell: 2 s on 16 vCPUs (AMD EPYC).", "r²SCAN single point (5 atoms, 3,840 k-points, spin-polarised): 40 s on 16 vCPUs (AMD EPYC).", "r²SCAN single point, 13 runs (spin-polarised): from 40 s (5 atoms, 3,840 k-points) to 10 min (100 atoms, 192 k-points) on 16 vCPUs, summing to 31 min.", "r²SCAN single point (100 atoms, 192 k-points, spin-polarised): 7.3 min on 32 vCPUs (AMD EPYC).", "r²SCAN relaxation in a fixed cell, 10 runs (100 atoms, 16 k-points, spin-polarised): from 57 s (4 steps) to 9.8 min (22 steps) on 16 vCPUs (AMD EPYC), summing to 25 min.", "Together these used 19 vCPU-hours.", "Its runs, timed or not, include those on the perfect crystal, but not any shared ones behind its elements' energies and its competing phases."]}}